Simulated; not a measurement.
{"material": "amorphous SiO₂/largely crystalline HfO₂ with an oxide layer of 50% Gd and 50% Ge", "family": "dipole layers between amorphous silica and largely crystalline hafnia", "design": {"dopant": "Ge", "codopant": "Gd", "share": 50}, "added_cations_1e14_per_cm2": {"Gd": 3.63, "Ge": 3.63}, "method": "Learned potentials made this structure. NEP89 quenched the two films, and PET-MAD relaxed them, and then, with every mass set to 25 u, melted the middle of the stack at 5000 K, held it at 3200 K for 4.5 ps, cooled it to 1400 K in 9 ps and then to 100 K, and relaxed it. r²SCAN in VASP at 420 eV (PAW, Γ point, dipole correction) then relaxed it for up to 12 steps, towards 0.12 eV/Å. Atoms tagged 0 stayed where the potentials put them, and those tagged 2 moved as one body. A threshold shift is the vacuum step of a blank, which is the same stack with a layer of HfO₂, less this stack's. The learned potential is poor for open 4f shells, so it melted Y in place of Gd, and only the DFT relaxation tells the two apart. There Gd is trivalent, with its 4f electrons held in the core, so their levels are left out of the gap. Our DFT code has no PAW file of Eu, Gd or Yb with 4f in the core, so VASP calculated these cells. The undoped ones are our DFT code's.", "check_against_measurements": "This method missed its check: for six elements, differences between mean shifts were 0.32 V off, where 0.25 was allowed and predicting no change gives 0.44. That supports a large change's direction, and not its size. The other quantities are unchecked. Measured with Gd alone, in other stacks: about −0.35 V from a cap of unknown dose, though +0.11 V without the gate's silicon overlayer (Caraveo-Frescas et al., Applied Physics Letters, 2012). No measured shift was compared for Ge.", "limits": "There is no silicon channel, gate metal or fixed charge, and the layer was put at the interface by hand. The potentials have no explicit long-range electrostatics. PET-MAD's energies favour large dipoles more than r²SCAN's do, so it probably exaggerates differences between layers. The slab's free faces can set its gap. The melt's height is fixed by an assumed volume for each oxide, which the added thickness mostly repeats.", "note": "This is one small glass. Its step scatters from glass to glass by 0.6 to 1.2 V, depending on the layer, so only the mean of many is a prediction. A state's shares are of its weight inside VASP's PAW spheres, and another division would give other shares.", "zero_of_the_shifts": "The blank only adds HfO₂ to HfO₂, which should shift nothing, yet its vacuum step lies 0.26 ± 0.05 V from that of the stack with no layer, for an unknown cause. So the zero of these shifts is unsure by about that much, and those from the blank were mostly more negative than the measured ones.", "threshold_shift_of_all_cells_V": {"mean": -0.28, "standard_error": 0.069, "cells": 125, "mean_from_the_stack_with_no_layer": -0.024}, "r2SCAN": {"vacuum_step_hafnia_less_silica_eV": -0.256, "slab_gap_eV": 4.259, "highest_filled_state_shares": {"Si": 0.0, "O": 0.92, "Hf": 0.07, "Gd": 0.0, "Ge": 0.0}, "lowest_empty_state_shares": {"Si": 0.0, "O": 0.13, "Hf": 0.82, "Gd": 0.02, "Ge": 0.02}, "threshold_shift_V": -0.141, "largest_force_left_eV_per_angstrom": 0.105, "dopants": {"Gd": {"effective_coordination_number": 4.93, "oxygen_bond_angstrom": 2.27, "share_of_its_oxygens_on_Si": 0.39, "share_of_its_oxygens_on_Hf": 0.67}, "Ge": {"effective_coordination_number": 3.93, "oxygen_bond_angstrom": 1.756, "share_of_its_oxygens_on_Si": 0.27, "share_of_its_oxygens_on_Hf": 0.67}}, "Si_O_Si_bridges": 43, "oxygens_on_one_Si": 10, "O_O_bonds": 0}, "structure_from_the_learned_potentials": {"cell_angstrom": [10.5, 10.5, 30.0], "elements": "Si O O Si Si Si Si O O Si Si O Si O O O O O O Si O O Si O O O O Si O Si O Si O O O O O O Si O O O Si O Si O Si Si O Si O Si Si O O Si O O O O O O O Si O Si O O O O O O O O O O Hf O O O O O O Hf Hf O Hf Hf Hf Hf O Hf O O Hf Hf Hf O O O O O O Hf Hf O O O O O O O Hf O O Hf O O O O O Hf O Hf O O O O O O O Hf O Hf O Hf Hf O O O Hf O Hf Hf O Gd O O O O Gd O Ge O Gd O Gd O O Ge Ge O Ge O O O", "tags": "1110011111001010100011011001101010001010101110000111001010011011011101011112112112111111121112112111212211211121221112212111221212211211211122111111111111111111111111", "positions_angstrom": [[2.849, 0.442, 12.947], [4.758, 4.87, 10.506], [3.481, 7.913, 11.324], [3.596, 3.694, 6.516], [5.059, 10.08, 8.336], [7.267, 6.61, 13.074], [2.57, 6.706, 11.885], [8.581, 0.599, 11.792], [8.742, 3.181, 13.871], [0.768, 8.762, 13.19], [6.963, 6.134, 8.103], [6.933, 4.547, 8.394], [9.45, 10.078, 10.92], [4.485, 0.013, 5.125], [8.04, 7.171, 11.805], [4.47, 0.942, 7.64], [1.869, 1.228, 11.926], [0.477, 1.61, 7.783], [4.698, 9.013, 7.188], [1.615, 8.083, 6.975], [1.937, 3.335, 13.32], [10.203, 5.738, 9.288], [4.222, 6.594, 6.469], [8.412, 5.853, 13.982], [7.764, 3.439, 10.788], [10.227, 4.294, 7.125], [6.672, 10.283, 8.502], [4.496, 9.152, 11.142], [0.53, 3.728, 11.273], [5.058, 1.201, 6.122], [10.35, 8.679, 14.519], [3.952, 9.093, 5.724], [10.228, 0.191, 9.651], [4.401, 7.62, 5.188], [2.312, 8.982, 5.766], [0.42, 6.954, 6.902], [1.422, 7.293, 12.864], [8.428, 6.353, 7.401], [4.288, 3.518, 9.658], [5.656, 6.439, 7.211], [0.008, 9.278, 11.878], [4.059, 3.789, 8.063], [1.857, 2.87, 11.784], [3.11, 3.016, 10.689], [7.141, 3.22, 9.336], [4.502, 2.638, 5.672], [7.608, 0.792, 7.603], [0.862, 3.185, 7.6], [8.03, 2.126, 8.475], [7.349, 8.01, 10.601], [1.984, 9.762, 13.606], [0.799, 4.833, 10.088], [9.959, 5.845, 7.641], [2.048, 3.235, 6.5], [8.49, 9.011, 10.149], [10.395, 0.1, 8.037], [6.853, 7.066, 9.41], [1.39, 3.783, 9.027], [3.802, 5.15, 5.867], [4.264, 9.774, 9.678], [5.076, 4.04, 17.643], [8.996, 0.065, 7.174], [2.547, 2.812, 18.272], [4.85, 4.844, 12.124], [0.916, 9.347, 7.776], [8.179, 4.398, 14.75], [5.628, 2.572, 9.666], [6.04, 8.729, 11.246], [6.688, 1.162, 6.287], [1.894, 5.885, 10.679], [2.917, 7.122, 7.384], [6.235, 5.476, 12.606], [3.771, 10.476, 20.879], [8.105, 7.758, 18.785], [9.626, 0.429, 18.005], [6.833, 0.3, 24.875], [1.605, 4.674, 18.618], [7.403, 5.319, 17.915], [8.763, 6.076, 23.234], [8.891, 5.186, 19.959], [1.242, 5.37, 15.274], [10.027, 4.036, 22.493], [0.328, 3.364, 17.505], [9.028, 4.146, 18.151], [3.084, 5.975, 15.593], [6.45, 6.022, 21.876], [0.806, 1.535, 18.31], [3.614, 6.814, 19.383], [0.264, 2.439, 21.513], [5.36, 5.876, 23.744], [9.248, 7.54, 21.07], [5.697, 2.234, 21.915], [2.083, 0.083, 17.935], [3.673, 9.467, 23.702], [8.037, 1.356, 19.248], [10.478, 5.911, 21.8], [7.699, 7.654, 22.528], [1.27, 0.987, 20.333], [4.988, 3.298, 12.717], [5.455, 6.5, 19.0], [6.745, 4.877, 24.718], [5.651, 9.477, 15.976], [0.465, 7.577, 22.998], [5.593, 9.918, 23.684], [2.46, 9.675, 19.706], [6.615, 8.243, 20.801], [7.507, 2.742, 22.785], [3.202, 7.857, 21.073], [4.028, 2.515, 20.747], [0.635, 8.945, 20.062], [2.085, 2.539, 22.619], [1.109, 6.376, 19.853], [2.837, 0.611, 22.447], [6.158, 7.946, 23.854], [8.059, 7.716, 16.116], [6.576, 0.893, 16.4], [3.423, 4.852, 19.825], [6.478, 0.332, 22.067], [4.719, 4.163, 22.721], [6.67, 4.38, 15.304], [3.606, 6.607, 24.246], [2.997, 4.091, 21.667], [0.607, 1.16, 15.91], [9.909, 10.092, 16.149], [8.641, 9.333, 23.146], [9.985, 0.868, 22.59], [3.872, 4.046, 15.232], [8.997, 2.463, 24.824], [7.725, 2.38, 17.508], [1.933, 5.702, 22.212], [4.553, 1.353, 23.271], [7.126, 6.255, 19.918], [4.746, 1.134, 17.363], [8.275, 0.992, 23.705], [10.315, 5.78, 17.819], [10.251, 9.356, 21.92], [8.399, 4.119, 23.919], [9.577, 2.559, 19.676], [8.172, 0.156, 15.52], [6.413, 2.334, 19.932], [2.556, 7.735, 23.002], [1.551, 9.666, 22.75], [4.473, 2.571, 18.729], [10.172, 7.503, 18.972], [6.866, 10.311, 18.43], [3.453, 9.692, 16.444], [2.798, 5.955, 17.575], [5.988, 1.853, 14.708], [8.65, 10.207, 20.418], [9.207, 4.504, 15.972], [0.564, 3.23, 15.018], [3.41, 1.266, 14.263], [6.077, 5.116, 16.808], [6.444, 7.744, 13.866], [7.41, 2.182, 12.438], [0.048, 8.389, 17.214], [10.016, 6.746, 15.734], [4.166, 10.322, 12.218], [3.501, 8.564, 18.378], [6.463, 7.977, 15.604], [4.472, 2.712, 14.344], [3.59, 5.716, 12.746], [7.468, 9.178, 19.611], [5.349, 6.591, 16.153], [1.174, 3.863, 20.432], [2.994, 7.882, 15.405]]}, "structure_after_r2SCAN": {"cell_angstrom": [10.5, 10.5, 30.0], "elements": "Si O O Si Si Si Si O O Si Si O Si O O O O O O Si O O Si O O O O Si O Si O Si O O O O O O Si O O O Si O Si O Si Si O Si O Si Si O O Si O O O O O O O Si O Si O O O O O O O O O O Hf O O O O O O Hf Hf O Hf Hf Hf Hf O Hf O O Hf Hf Hf O O O O O O Hf Hf O O O O O O O Hf O O Hf O O O O O Hf O Hf O O O O O O O Hf O Hf O Hf Hf O O O Hf O Hf Hf O Gd O O O O Gd O Ge O Gd O Gd O O Ge Ge O Ge O O O", "tags": "1110011111001010100011011001101010001010101110000111001010011011011101011112112112111111121112112111212211211121221112212111221212211211211122111111111111111111111111", "positions_angstrom": [[2.963, 0.442, 12.945], [4.828, 4.838, 10.519], [3.548, 7.911, 11.375], [3.596, 3.694, 6.516], [5.059, 10.08, 8.336], [7.421, 6.515, 13.071], [2.658, 6.675, 11.906], [8.673, 0.53, 11.807], [8.973, 3.104, 13.889], [0.892, 8.742, 13.178], [6.963, 6.134, 8.103], [6.933, 4.547, 8.394], [9.529, 10.015, 10.923], [4.485, 0.013, 5.125], [8.109, 7.052, 11.74], [4.47, 0.942, 7.64], [1.929, 1.245, 11.986], [0.477, 1.61, 7.783], [4.698, 9.013, 7.188], [1.615, 8.083, 6.975], [2.162, 3.388, 13.283], [10.245, 5.748, 9.29], [4.222, 6.594, 6.469], [8.604, 5.762, 13.928], [7.797, 3.435, 10.785], [10.227, 4.294, 7.125], [6.672, 10.283, 8.502], [4.57, 9.135, 11.153], [0.612, 3.74, 11.301], [5.058, 1.201, 6.122], [10.51, 8.706, 14.525], [3.952, 9.093, 5.724], [10.263, 0.171, 9.652], [4.401, 7.62, 5.188], [2.312, 8.982, 5.766], [0.42, 6.954, 6.902], [1.494, 7.241, 12.887], [8.428, 6.353, 7.401], [4.336, 3.509, 9.644], [5.656, 6.439, 7.211], [0.111, 9.228, 11.862], [4.059, 3.789, 8.063], [1.956, 2.883, 11.779], [3.156, 2.984, 10.642], [7.161, 3.223, 9.338], [4.502, 2.638, 5.672], [7.608, 0.792, 7.603], [0.862, 3.185, 7.6], [8.03, 2.126, 8.475], [7.402, 7.965, 10.604], [2.139, 9.713, 13.554], [0.844, 4.843, 10.1], [9.959, 5.845, 7.641], [2.048, 3.235, 6.5], [8.557, 8.956, 10.157], [10.395, 0.1, 8.037], [6.85, 7.073, 9.398], [1.39, 3.783, 9.027], [3.802, 5.15, 5.867], [4.303, 9.724, 9.682], [5.351, 3.982, 17.659], [8.996, 0.065, 7.174], [2.855, 2.778, 18.273], [4.947, 4.794, 12.139], [0.916, 9.347, 7.776], [8.432, 4.338, 14.762], [5.661, 2.555, 9.632], [6.112, 8.7, 11.267], [6.688, 1.162, 6.287], [1.967, 5.878, 10.683], [2.917, 7.122, 7.384], [6.322, 5.411, 12.673], [4.098, 10.45, 20.836], [8.432, 7.723, 18.761], [9.959, 0.447, 18.012], [7.153, 0.289, 24.824], [1.92, 4.646, 18.587], [7.693, 5.24, 17.931], [9.082, 6.066, 23.184], [9.228, 5.193, 19.93], [1.541, 5.307, 15.31], [10.347, 4.025, 22.443], [0.626, 3.315, 17.51], [9.349, 4.126, 18.145], [3.366, 5.94, 15.579], [6.781, 6.004, 21.832], [1.145, 1.518, 18.376], [3.933, 6.777, 19.335], [0.587, 2.433, 21.502], [5.68, 5.866, 23.694], [9.567, 7.52, 21.04], [6.012, 2.229, 21.879], [2.385, 0.06, 17.969], [3.993, 9.457, 23.652], [8.352, 1.336, 19.218], [10.797, 5.903, 21.782], [8.019, 7.644, 22.478], [1.599, 0.954, 20.361], [5.081, 3.235, 12.69], [5.778, 6.483, 18.946], [7.065, 4.867, 24.668], [5.92, 9.44, 15.982], [0.785, 7.567, 22.948], [5.913, 9.908, 23.634], [2.785, 9.608, 19.704], [6.939, 8.212, 20.762], [7.826, 2.732, 22.734], [3.519, 7.837, 21.022], [4.323, 2.484, 20.746], [0.936, 8.92, 20.031], [2.404, 2.529, 22.569], [1.45, 6.356, 19.811], [3.157, 0.601, 22.396], [6.478, 7.936, 23.804], [8.284, 7.574, 16.124], [6.852, 0.86, 16.4], [3.737, 4.834, 19.804], [6.798, 0.321, 22.016], [5.038, 4.153, 22.67], [6.938, 4.291, 15.347], [3.926, 6.597, 24.196], [3.316, 4.076, 21.634], [0.949, 1.071, 15.884], [10.201, 10.085, 16.19], [8.961, 9.323, 23.095], [10.305, 0.857, 22.539], [4.118, 4.003, 15.242], [9.317, 2.453, 24.773], [8.024, 2.33, 17.488], [2.253, 5.692, 22.161], [4.873, 1.343, 23.22], [7.443, 6.233, 19.881], [5.05, 1.11, 17.367], [8.595, 0.982, 23.654], [10.622, 5.745, 17.81], [10.574, 9.351, 21.881], [8.719, 4.108, 23.869], [9.867, 2.533, 19.692], [8.456, 0.126, 15.563], [6.711, 2.296, 19.904], [2.876, 7.724, 22.952], [1.871, 9.656, 22.7], [4.772, 2.521, 18.743], [10.488, 7.463, 18.969], [7.198, 10.293, 18.379], [3.678, 9.694, 16.376], [3.116, 5.919, 17.555], [6.179, 1.771, 14.68], [8.969, 10.182, 20.379], [9.49, 4.475, 15.961], [0.832, 3.179, 15.036], [3.56, 1.228, 14.268], [6.345, 5.072, 16.832], [6.678, 7.702, 13.866], [7.55, 2.151, 12.487], [0.329, 8.372, 17.213], [10.309, 6.722, 15.703], [4.273, 10.352, 12.182], [3.762, 8.512, 18.335], [6.707, 7.921, 15.61], [4.664, 2.65, 14.346], [3.701, 5.698, 12.752], [7.784, 9.156, 19.566], [5.592, 6.52, 16.129], [1.5, 3.821, 20.388], [3.224, 7.833, 15.361]]}, "run_times": ["melt and quench of 2 cells with the learned potential PET-MAD, 64 runs (166 atoms): 2,104 to 4,694 s each on 4 vCPUs (AMD EPYC, Intel Xeon).", "r²SCAN relaxation in VASP, 128 runs (166 atoms): 551 to 18,823 s each on 16 vCPUs (AMD EPYC, Intel Xeon).", "HSE06 single point in VASP, 4 runs (166 atoms): 1,430 to 2,333 s each on 16 vCPUs (AMD EPYC, Intel Xeon)."]}